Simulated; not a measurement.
{"formula": "CrFe3Sb4", "space_group": "P-3m1", "property": "band gap", "method": {"name": "HSE06, without phonons or spin–orbit coupling", "program": "dft", "known_error": "In our tests HSE06 closed several narrow gaps, of up to 0.3 eV, and an optical one of 0.75 eV. A zero can also be false where the real crystal has a lower symmetry."}, "notes": ["The run keeps the crystal's symmetry, so it could miss a gap that needs orbitals or charges to order.", "The remaining notes are on the crystal's structure and ground state.", "r²SCAN puts the magnetic metals Cr, Fe and Co too low in energy beside many of their compounds, so one that has been made can seem unstable, most of all where that element is among its competing phases.", "r²SCAN can give a metal moments that are too large, or that the real one lacks, and can choose the wrong order."], "caution": "The crystal's structure or ground state is in some doubt; see the notes after the results.", "structure": {"cell": {"a": 4.063, "c": 10.733}, "sites": [["Cr", "1a", 0, 0, 0], ["Fe", "1b", 0, 0, 0.5], ["Fe", "2c", 0, 0, 0.2619], ["Sb", "2d", "1/3", "2/3", 0.1383], ["Sb", "2d", "1/3", "2/3", 0.6209]], "relaxed_in": "r²SCAN", "starting_structure": "a calculated one from the Alexandria database"}, "values": {"band_gap_eV": 0.0}, "ground_state": {"method": "r²SCAN", "program": "dft", "energy_above_hull_meV_per_atom": 98, "band_gap_eV": 0.0, "band_gap_with_spin_orbit_eV": 0.0, "magnetic_order": "antiferromagnetic"}, "notes_on_the_results": {"notes": ["The remaining notes are on the crystal's structure and ground state.", "In its magnetic order, a distortion strains the crystal by up to 2.1% and shifts atoms by up to 0.07 Å, which is averaged out in the structure that is given."]}, "run_times": {"this_property": ["HSE06 single point with band energies (16 atoms, 72 k-points, bands at 10 k-points, spin-polarised): 3.1 min on 16 vCPUs (AMD EPYC).", "HSE06 single point (16 atoms, 72 k-points, spin-polarised): 2.2 min on 16 vCPUs (AMD EPYC).", "Together these used 85 vCPU-minutes."]}}